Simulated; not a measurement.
{"formula": "La8Bi5Sb", "space_group": "I-4", "property": "magnetic moments under pressure", "method": {"name": "r²SCAN+rVV10, from cells of slightly less and more volume with the shape and atoms relaxed, at 0 K", "program": "dft", "known_error": "In our tests of r²SCAN on three strongly magnetic metals, the net moment's fall with pressure was within 12% of the measured one in two of them, but three times too small in YFe₂, and in 29 crystals whose d ln m/d ln V was 1 or more, another meta-GGA found no magnetic order in half, and typically differed by a factor of two in the rest."}, "notes": ["The values leave out spin–orbit coupling."], "caution": "Some of these results are doubtful; see the notes after them.", "values": {"log_moment_slope_with_log_volume": 4.22, "hydrostatic_bulk_modulus_GPa": 51.9}, "structure": {"cell": {"a": 9.824, "c": 9.844}, "sites": [["La", "8g", 0.0696, 0.3217, 0.9476], ["La", "8g", 0.0712, 0.1838, 0.3031], ["Bi", "2a", 0, 0, 0], ["Bi", "8g", 0.1231, 0.2487, 0.6259], ["Sb", "2c", 0, 0.5, 0.25]], "relaxed_in": "r²SCAN+rVV10", "starting_structure": "a calculated one from the Alexandria database"}, "ground_state": {"method": "r²SCAN+rVV10", "program": "dft", "energy_above_hull_meV_per_atom": 17, "magnetic_order": "ferromagnetic"}, "notes_on_the_results": {"notes": ["With 2% less and more volume (steps of 0.02 in ln V), and the shape and atoms relaxed, in the same magnetic order, the pressure changes by +1.07 and −1.01 GPa, which is a bulk modulus of 51.9 GPa. Each 1% of volume changes a by 0.33% and c by 0.33%.", "The integral of the spin density's size, which is 0.37 μB per atom, changes by −9.94% when squeezed and by +6.93% when stretched, so d ln m/d ln V is 4.22. The net moment changes by −0.453 and +0.308 μB per formula unit.", "Its elastic constants didn't settle whether the structure is mechanically stable, and these results are for it with its symmetry kept.", "The remaining notes are on the crystal's structure and ground state.", "DFT often gives a metal weak moments that the real one lacks, so this one's may not be real."]}, "run_times": {"this_property": ["r²SCAN+rVV10 relaxation in a fixed cell, 5 runs (14 atoms, 192 k-points, spin-polarised): from 73 s (1 step) to 2.7 min (4 steps) on 16 vCPUs (AMD EPYC), summing to 11 min."]}}